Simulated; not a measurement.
{"formula": "Ba6Ca2Ru3TaO18", "space_group": "Cm", "property": "surface energy and band edges", "of": {"face": "(0 0 1)", "terminations": ["half a plane of Ca, with O at 1.17 Å beneath it as cut", "half a plane of Ca, with O at 1.13 Å beneath it as cut"]}, "method": {"name": "r²SCAN on a slab, with HSE06 for the band edges that are marked so", "program": "dft"}, "notes": ["The cut leaves half of one plane on each side, and a face that ends in a whole plane can have very different values.", "The cut breaks 19.7 Ba–O (2.87 to 3.31 Å) and 9.8 Ca–O (2.24 to 2.27 Å) bonds per nm², for the two new faces together.", "The slab's two sides differ, so its energy and stress are their means, and any pair of numbers is in the order of the terminations.", "The slab is bare and stoichiometric. A learned potential (PET-OMat) chose its cut and starting positions, from which r²SCAN relaxed it, with its middle held.", "The values leave out spin–orbit coupling.", "The remaining notes are on the crystal's structure and ground state.", "The magnetic orders were compared without spin–orbit coupling, which is strong on Ru, and can change which is lowest.", "r²SCAN can choose the wrong magnetic order, or give one to a crystal that really has none."], "caution": "Some of these results are doubtful; see the notes after them.", "structure": {"cell": {"a": 10.288, "b": 5.931, "c": 14.692, "beta": 91.18}, "sites": [["Ba", "2a", 0, 0, 0], ["Ba", "2a", 0.0059, 0, 0.6961], ["Ba", "2a", 0.3299, 0, 0.5013], ["Ba", "2a", 0.3372, 0, 0.1903], ["Ba", "2a", 0.6626, 0, 0.3378], ["Ba", "2a", 0.6723, 0, 0.8434], ["Ca", "2a", 0.6689, 0, 0.0904], ["Ca", "2a", 0.6687, 0, 0.5929], ["Ru", "2a", 0.0071, 0, 0.2463], ["Ru", "2a", 0.3301, 0, 0.9331], ["Ru", "2a", 0.3441, 0, 0.7501], ["Ta", "2a", 0.9926, 0, 0.4369], ["O", "2a", 0.1484, 0, 0.3483], ["O", "2a", 0.1878, 0, 0.8324], ["O", "2a", 0.4775, 0, 0.0105], ["O", "2a", 0.5065, 0, 0.6928], ["O", "2a", 0.8231, 0, 0.486], ["O", "2a", 0.861, 0, 0.1671], ["O", "4b", 0.0615, 0.2399, 0.5073], ["O", "4b", 0.0932, 0.2325, 0.1833], ["O", "4b", 0.2448, 0.2333, 0.9951], ["O", "4b", 0.2745, 0.2317, 0.6755], ["O", "4b", 0.4115, 0.2257, 0.8453], ["O", "4b", 0.4261, 0.2756, 0.3328]], "relaxed_in": "r²SCAN", "starting_structure": "a calculated one from the Materials Project", "slab": {"atoms": 120, "thickness_A": 29.4, "surface_cell": {"a": 5.93, "b": 10.29, "gamma": 90.0}}}, "values": {"mean_surface_energy_J_per_m2": null, "ionisation_energy_eV": null, "electron_affinity_eV": null}, "ground_state": {"method": "r²SCAN", "program": "dft", "energy_above_hull_meV_per_atom": 10, "magnetic_order": "antiferromagnetic"}, "notes_on_the_results": {"notes": ["The slab, or the cell that it's set against, may not have kept the crystal's state of spins and orbitals, since the slab has under a quarter of that cell's gap. So its figures are unreliable, and none is given as a value.", "The remaining notes are on the crystal's structure and ground state.", "The crystal's relaxation began in space group P3m1 with 30 atoms in the primitive cell, and didn't keep that symmetry.", "Without a U, the gap in r²SCAN of a compound with moments on an open d shell can be several times too narrow."], "on_the_method": {"known_error": "None applies, since it gives no value."}}, "run_times": {"this_property": ["The learned potential PET-OMat, first guess at the structure, which DFT may not use (60 atoms): 24 s on 4 vCPUs (AMD EPYC).", "The learned potential PET-OMat, screening and relaxations of candidate slabs, 9 runs: from 10 s (at most 96 atoms) to 20 min (at most 200 atoms, 11 faces) on 16 vCPUs (AMD EPYC), summing to 38 min.", "r²SCAN single point, 16 runs (spin-polarised): from 32 min (180 atoms, 8 k-points, cell with vacuum) to 5.0 h (180 atoms, 40 k-points, cell with vacuum) on 32 vCPUs, summing to 22 h.", "r²SCAN single point, 11 runs (spin-polarised): from 2.5 min (60 atoms, 20 k-points) to 39 min (120 atoms, 8 k-points, cell with vacuum) on 16 vCPUs, summing to 2.0 h.", "r²SCAN single point, out of memory (300 atoms, 20 k-points, spin-polarised, cell with vacuum): 13 s on 16 vCPUs (AMD EPYC).", "r²SCAN single point, out of memory (300 atoms, 4 k-points, spin-polarised, cell with vacuum): 5 s on 32 vCPUs (Intel Xeon).", "r²SCAN single point, with its SCF unconverged, 2 runs (300 atoms, 4 k-points, spin-polarised, cell with vacuum): 2.3 to 3.7 h each on 32 vCPUs (Intel Xeon).", "r²SCAN single point, with its SCF unconverged (120 atoms, 8 k-points, spin-polarised, cell with vacuum): 2.2 h on 16 vCPUs (Intel Xeon).", "r²SCAN relaxation in a fixed cell, 4 runs (spin-polarised, cell with vacuum): from 11 min (60 atoms, 6 k-points, 8 steps) to 3.7 h (120 atoms, 12 k-points, 9 steps) on 16 vCPUs, summing to 4.4 h.", "r²SCAN relaxation in a fixed cell, 2 runs (120 atoms, 28 k-points, spin-polarised, cell with vacuum): 47 min (3 steps) and 98 min (10 steps) on 32 vCPUs (AMD EPYC).", "r²SCAN single point with band energies, 2 runs (120 atoms, 60 k-points, bands at 18 k-points, spin-polarised, cell with vacuum): 46 to 87 min each on 32 vCPUs.", "r²SCAN single point with band energies (60 atoms, 10 k-points, bands at 1 k-point, spin-polarised): 1.7 min on 16 vCPUs (AMD EPYC).", "HSE06 single point with band energies (60 atoms, 6 k-points, bands at 4 k-points, spin-polarised): 21 min on 32 vCPUs (AMD EPYC).", "HSE06 single point, 2 runs (60 atoms, 8 k-points, spin-polarised, cell with vacuum): 46 to 78 min each on 32 vCPUs (AMD EPYC).", "Together these used 1273 vCPU-hours.", "These runs were for 8 cuts of its faces together."]}}